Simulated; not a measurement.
{"formula": "Li4Bi2O5", "space_group": "P-1", "property": "orbital make-up of the electronic states", "method": {"name": "r²SCAN, with Löwdin's projections of the states", "program": "our DFT code", "known_error": "In our tests on 61 crystals, our DFT code and VASP agreed within 0.05 eV on a centre and 1 point on a share nine times in ten, but another choice of orbitals often changes a share by 10 to 60% of itself, and typically moves a centre by 0.1 eV, or by 0.3 for an early metal's d and 0.7 for a metal's p."}, "notes": ["Our DFT code projects the states on free atoms' orbitals, made orthogonal by Löwdin's method, and our own script averages over energy, so counts and shares are approximate.", "A shell's centre is the mean energy of the middle 80% of its filled states, over all its element's atoms, and its marks are the means around their 10% and 90% points. Its count includes its share of the bonds, so a formally empty shell has one too.", "What a shell has below the lowest energy that is counted, as in the 2s bands of N, O and F, is left out, so its count can be short.", "Energies are from the valence-band top, and states are counted down to −12 eV, or −17 for Bi 6s. A shell may have gaps between its marks, so its centre is a mean and needn't be a level. Weight in a distant band can pull a mark far out, and the centre too.", "The shares of the highest filled and the lowest empty state are means over any states that are degenerate with them. Those within 0.3 eV can differ, since a flatter band nearby can outweigh that state.", "The rest of the states lies in shells that aren't named, such as most elements' outer s, or in no orbital, as between the atoms. Most metals' empty p shells aren't projected on, so their neighbours' counts and shares take in part of that weight.", "These states are calculated without spin–orbit coupling, which would split Bi 6p."], "values": {"filled_shells": {"Bi 6s": {"electrons_per_atom": 1.5, "centre_eV": -8.37, "lower_mark_eV": -9.7, "upper_mark_eV": -1.1}, "Bi 6p": {"electrons_per_atom": 1.6, "centre_eV": -3.24, "lower_mark_eV": -4.8, "upper_mark_eV": -1.0}, "O 2p": {"electrons_per_atom": 5.2, "centre_eV": -2.06, "lower_mark_eV": -4.2, "upper_mark_eV": -0.8}}, "shares_within_0.3_eV_of_the_valence_band_top_percent": {"O 2p": 71, "Bi 6s": 14, "Bi 6p": 11, "the rest": 4}, "shares_within_0.3_eV_of_the_conduction_band_bottom_percent": {"Bi 6p": 54, "O 2p": 25, "Bi 6s": 4, "the rest": 17}, "shares_of_the_highest_filled_state_percent": {"O 2p": 70, "Bi 6s": 15, "Bi 6p": 12, "the rest": 3}, "shares_of_the_lowest_empty_state_percent": {"Bi 6p": 54, "O 2p": 25, "Bi 6s": 4, "the rest": 17}}, "structure": {"cell": {"a": 5.513, "b": 7.564, "c": 7.704, "alpha": 89.79, "beta": 70.53, "gamma": 70.8}, "sites": [["Li", "2i", 0.1257, 0.171, 0.1703], ["Li", "2i", 0.134, 0.8192, 0.4676], ["Li", "2i", 0.1608, 0.4967, 0.8498], ["Li", "2i", 0.2718, 0.752, 0.0863], ["Bi", "2i", 0.3255, 0.0845, 0.7496], ["Bi", "2i", 0.3472, 0.3853, 0.3804], ["O", "2i", 0.0267, 0.0104, 0.6888], ["O", "2i", 0.033, 0.6069, 0.6361], ["O", "2i", 0.0369, 0.2855, 0.9633], ["O", "2i", 0.4298, 0.6065, 0.2525], ["O", "2i", 0.4797, 0.8451, 0.8764]], "relaxed_in": "r²SCAN", "starting_structure": "a calculated one from the Alexandria database"}, "ground_state": {"method": "r²SCAN", "program": "our DFT code", "energy_above_hull_meV_per_atom": 29, "magnetic_order": "none"}, "notes_on_the_results": {"notes": ["The remaining notes are on the crystal's structure and ground state.", "Without spin–orbit coupling, a wide gap in r²SCAN of an oxide of Bi is typically within about 10% of the measured edge of absorption."]}, "run_times": {"this_property": ["Our DFT code, r²SCAN single point with density of states (22 atoms, 80 k-points, 768-point k-mesh for the density of states): 88 s on 16 vCPUs (Intel Xeon)."]}}